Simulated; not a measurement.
{"formula": "Sr3Pd3Ga2", "space_group": "Cmcm", "property": "relaxed structure and formation energy", "method": {"name": "r²SCAN", "program": "dft", "known_error": "On alloys and other crystals with few anions or none in our tests, it missed measured formation enthalpies by 0.05 eV per atom and volumes by 1.5% on average. Its competing phases and elements may have used any of our builds. Put on one zero, their energies agreed within 0.13 meV per atom in nine of ten, but about one magnetic run in fifty ended in another state."}, "notes": ["DFT took every step of the relaxation. No distortion of lower symmetry was looked for, except any that an order of spins or orbitals brings, so the crystal may be unstable against one.", "The hull is built from a list of measured and predicted phases of these elements, in the same method. Most of those were relaxed by a learned potential and then loosely by DFT, which in a few left the potential's cell as it was.", "In our tests the cohesive energies of 22 transition metals missed by 0.4 eV per atom on average, and a compound carries its elements' errors in proportion.", "The states at the Fermi level are averaged over about 0.1 eV.", "A label such as Sr1 counts that element's sites, in the structure's order.", "The formation energy is relative to fcc Sr (ferromagnetic in r²SCAN, unlike the real metal; the moments lower that metal by about 8 meV per Sr atom), fcc Pd (ferromagnetic in r²SCAN, unlike the real metal; the moments lower that metal by about 10 meV per Pd atom) and α-Ga."], "caution": "Some of these results are doubtful; see the notes after them.", "values": {"formation_energy_eV_per_atom": -0.673, "energy_above_hull_meV_per_atom": 44, "cohesive_energy_eV_per_atom": 3.59, "band_gap_eV": 0.0, "states_at_fermi_level_per_eV_per_atom": 0.48, "unenhanced_sommerfeld_coefficient_mJ_per_K2_per_mol_of_atoms": 1.14, "density_g_per_cm3": 6.21, "volume_Å3_per_atom": 24.11, "magnetic_order": "none", "dimensions_of_bonding": 3, "is_polar": false, "nearest_neighbours_Å": {"Pd–Ga": 2.56, "Sr–Pd": 3.04}, "neighbours": {"Sr1": "5 Pd (2 at 3.04, 2 at 3.21 and 1 at 3.67 Å), 4 Ga at 3.41 Å and 6 Sr (2 at 3.93 and 4 at 3.94 Å)", "Sr2": "7 Pd at 3.17 to 3.49 Å, 4 Ga (2 at 3.25, 1 at 3.35 and 1 at 3.39 Å) and 4 Sr (1 at 3.77, 1 at 3.93 and 2 at 3.94 Å)", "Pd1": "2 Ga at 2.65 Å (130° apart) and 7 Sr (2 at 3.04, 4 at 3.33 and 1 at 3.67 Å)", "Pd2": "3 Ga (2 at 2.56 and 1 at 2.67 Å), 1 Pd at 3.13 Å and 6 Sr at 3.17 to 3.49 Å", "Ga": "4 Pd (2 at 2.56, 1 at 2.65 and 1 at 2.67 Å) and 6 Sr at 3.25 to 3.41 Å"}, "shortest_distances_of_other_pairs_Å": {"Ga–Ga": 3.64}, "lowest_mixture_of_other_formulas": [{"formula": "Sr2Pd2Ga", "space_group": "Fdd2", "share_of_atoms": 0.625, "formation_energy_eV_per_atom": -0.71, "structure_is_by_analogy": true}, {"formula": "SrPdGa", "space_group": "P2_1/c", "share_of_atoms": 0.375, "formation_energy_eV_per_atom": -0.72, "structure_is_by_analogy": true}], "energy_above_that_mixture_meV_per_atom": 40}, "structure": {"cell": {"a": 4.456, "b": 11.471, "c": 15.093}, "sites": [["Sr", "4c", 0, 0.1298, 0.25], ["Sr", "8f", 0, 0.4169, 0.1079], ["Pd", "4c", 0, 0.8095, 0.25], ["Pd", "8f", 0, 0.1274, 0.0374], ["Ga", "8f", 0, 0.2879, 0.5911]], "relaxed_in": "r²SCAN", "before_relaxation": {"source": "a calculated one from the Alexandria database", "space_group": "Cmcm", "cell": {"a": 4.553, "b": 11.475, "c": 15.007}, "sites": [["Sr", "4c", 0, 0.1306, 0.25], ["Sr", "8f", 0, 0.4177, 0.1085], ["Pd", "4c", 0, 0.8135, 0.25], ["Pd", "8f", 0, 0.124, 0.0373], ["Ga", "8f", 0, 0.2867, 0.5895]]}}, "notes_on_the_results": {"notes": ["Started from a learned potential's guess instead, DFT relaxes the crystal into another form, which isn't clearly lower.", "The crystal lies 44 meV per atom above another structure of this formula, one from Alexandria in space group Pnma. That structure has a formation energy of −0.717 eV per atom and 24.5 Å³ per atom, and is listed with 32 atoms in its primitive cell. On its own mesh of k-points, that structure's gap is zero in r²SCAN.", "No lower state came from starting with parallel spins."]}, "run_times": {"relaxation_and_ground_state": ["The learned potential PET-MAD, first guess at the structure, which DFT may not use (16 atoms): 13 s on 4 vCPUs (AMD EPYC).", "r²SCAN single point, 4 runs (16 atoms): from 25 s to 53 s (both of those: 24 k-points, spin-polarised) on 4 vCPUs, summing to 2.2 min.", "r²SCAN single point, 6 runs (16 atoms): from 16 s (96 k-points, spin-polarised, light settings) to 73 s (288 k-points) on 16 vCPUs (Intel Xeon), summing to 2.9 min.", "r²SCAN relaxation, 3 runs (16 atoms): from 7 s (40 k-points, 5 steps) to 14 s (120 k-points, 6 steps) on 16 vCPUs (AMD EPYC), summing to 31 s.", "r²SCAN single point with band energies (16 atoms, 180 k-points, bands at 130 k-points): 44 s on 16 vCPUs (Intel Xeon).", "Together these used 76 vCPU-minutes."]}}